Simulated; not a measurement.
{"formula": "MgFe2O4", "space_group": "Imma", "property": "the elastic constants, and the bulk, shear and Young's moduli, in a hybrid", "method": {"name": "small strains in a hybrid, starting from the crystal as relaxed in PBE0", "program": "dft", "run_in": "PBE0", "as_run": ["The DFT code strained the relaxed crystal in PBE0. Its stresses aren't corrected for its coarse k-mesh, since r²SCAN may not hold this insulator's state."], "by_quantity": ["elastic constant C₁₁, elastic constant C₁₂, elastic constant C₁₃, elastic constant C₃₃, elastic constant C₄₄, elastic constant C₆₆: PBE0; in the model cell's axes, which needn't be the real crystal's"], "in_general": "The crystal is strained slightly along each independent direction, in the hybrid that relaxed it and its own magnetic order. Each cell's atoms are relaxed on a coarse k-mesh, and r²SCAN's change of stress on a fine one corrects for that, except in a magnetic or correlated insulator, or where a strain nearly closes r²SCAN's gap. The moduli are Hill's means at 0 K. The DFT code relaxes the crystal and each strained cell's atoms, and gives the stresses. Our own scripts combine them and fit the constants.", "caveats": ["The real crystal is a cubic spinel that is mostly inverse, with Mg and Fe mixed on the octahedral sites. This is an ordered model of the wholly inverse one, in Imma, whose a and b axes lie at 45° to the cube's."]}, "notes": ["The DFT code strained the relaxed crystal in PBE0. Its stresses aren't corrected for its coarse k-mesh, since r²SCAN may not hold this insulator's state."], "values": {"bulk_modulus_in_GPa": 187, "shear_modulus_in_GPa": 86, "Young's_modulus_in_GPa": 224}, "structure": {"cell": {"a": 5.913, "b": 5.916, "c": 8.347}, "sites": [["Mg", "4a", 0, 0, 0], ["Fe", "4c", 0.25, 0.25, 0.25], ["Fe", "4e", 0, 0.25, 0.6192], ["O", "8h", 0, 0.0133, 0.2489], ["O", "8i", 0.2417, 0.25, 0.0121]], "relaxed_in": "PBE0", "starting_structure": "a guess, made by putting its elements into the structure of NiFe2O4 from the Materials Project"}, "notes_on_the_results": {"notes": ["Elastic constants in GPa (atoms relaxed under strains of about 1%, x along a and y in the plane of a and b): C₁₁ = 316, C₁₂ = 105, C₁₃ = 139, C₂₂ = 307, C₂₃ = 147, C₃₃ = 275, C₄₄ = 104, C₅₅ = 106, C₆₆ = 64.8.", "A polycrystal, by Hill's mean: bulk modulus 187 GPa, shear modulus 86.3 GPa, Young's modulus 224 GPa, Poisson's ratio 0.30."]}, "run_times": {"this_calculation": ["PBE0 relaxation in a fixed cell for the elastic constants, 7 runs (14 atoms, 4×4×4 k-mesh, spin-polarised): from 37 s (2 steps) to 4.8 min (4 steps) on 16 vCPUs, summing to 14 min."]}}